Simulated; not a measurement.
{"property": "hyperfine couplings of a paramagnetic defect, as ESR and ENDOR would see them", "host": "silicon", "formula": "Si", "defect": "As on a site of Si next to an interstitial F", "symbol": "As_Si–F_i", "charge": 1, "spin_S": "1/2", "method": "Every coupling is calculated by DFT, and not measured, in the plane-wave PAW program VASP 6.6.1 (a patched build), with the tensors as in Szász, Hornos, Marsman and Gali (Phys. Rev. B 88, 075202). Each is under its method's name: the screened hybrid HSE06; DD-PBE0, an unscreened hybrid with a share of 1/ε∞ = 0.089 of exact exchange (with ε∞ from HSE06 in our DFT code); the meta-GGA r²SCAN; or the GGA PBEsol. With less exact exchange a trapped carrier tends to spread further. The cell has 216 sites, on r²SCAN's lattice from our DFT code, with the Γ point alone, a cutoff of 400 eV and the PAW files As_GW, F and Si_GW. The starting structure and the spin came from an earlier search over sites, shapes and spins, in r²SCAN and HSE06 in our DFT code. HSE06 relaxed it at that spin, aiming at forces under 0.05 eV/Å. Each method was then made self-consistent at that one structure and spin, from HSE06's orbitals. To show the one k-point's error, which is probably smaller in the hybrids, PBEsol was also run on a 2×2×2 Monkhorst–Pack mesh. The contact term includes VASP's perturbative term for the core's polarisation at F, which VASP finds with a GGA's potential in every method. It leaves out the frozen core's polarisation at As and Si. The calculation is scalar-relativistic, with no spin–orbit coupling, and so has no g shift and no orbital term. It has no vibrations either. Nuclear spins, moments and abundances are from EasySpin's table, after Stone (IAEA INDC(NDS)-0658 and 0650).", "lab_check": "For nuclei other than transition-metal guests' own, the method passed its check against 73 measured couplings of 45 centres: HSE06's median error in a coupling's size was 7%, with 65 within 30%. DD-PBE0's was 7%, r²SCAN's 10% and PBEsol's 19%. HSE06's median error in 16 measured quadrupole couplings' sizes was 8%, and 58 of 71 centres had the point group of their source's model. Signs weren't checked, and many of the measured values were read from abstracts or from others' tables. Another 8 measured centres have no finished calculation.", "known_error": "In tests in HSE06 on a few centres, the largest coupling of the atom with the most spin changed by up to 7% in a cell twice as large (5 centres, in SiC, AlN, Si₃N₄ and HfO₂), by up to 3% with a higher cutoff and finer grids (9 centres), and by under 1% when relaxed further (10). In the first two of those tests, weaker couplings changed by up to 11% and 6%. All of those were at the Γ point. For five more centres in smaller cells of InGaZnO₄, In₂O₃ and ZnO, three of them at a mean-value point, the higher cutoff and finer grids changed none by over 4%. In narrower gaps the spin reaches further, and the errors are larger: for Se⁺ in Si, in PBEsol, 512 sites on a mesh changed the nearest Si's coupling by about 20%, and a weaker one by over a factor of two. Each PAW file was tested on a few small radicals or free ions, against all-electron X2C in PySCF in the same functional, with the coupling's operator by our own code. Each isotope below has VASP's error in a for the worst test with s-like spin, and for the worst with pure p or d spin, whose a comes from polarisation alone, where there was such a test. Those errors are percentages of the all-electron HSE06 value, and a positive one lies on the side away from zero. With p or d spin, much of r²SCAN's and PBEsol's difference from HSE06 in a is this error in the core's treatment, so b and the atoms' spins compare the functionals more fairly. The field gradients weren't tested in that way. Quadrupole couplings of B, Zn, Ga, Ge and In may be somewhat off. Searching 61 defects again, with three times the random moves, found a lower state at 7 of their 183 stable charges (4%).", "definitions": "Couplings are for H = S·A·I, with the state's whole spin S, and include the sign of the isotope's magnetic moment. The isotropic part a is the contact term. The axial part b is half of the dipolar principal value of largest size, so an axial tensor has a + 2b along its axis and a − b across it. At g = 2, 28.0 MHz splits a line by 1 mT. Vzz is the electric field gradient's principal value of largest size, and η is |Vxx − Vyy|/|Vzz|. In the methods other than HSE06, b and Vzz are from the principal values whose axes lie nearest to HSE06's. An atom's spin is the net spin, in electrons, of all the space that is nearer to it than to any other atom, so a vacancy's is shared among its neighbours. The parts by angular momentum are those within its PAW sphere, which misses much of a diffuse orbital and can take in some of a neighbour's. Places are in Å from the defect's middle. They and the axes are in the Cartesian frame of the primitive cell below. A small v is a vacancy.", "notes": ["In the search this charge was never the lowest, at any Fermi level in the gap, so it would be seen only out of equilibrium, as after light or irradiation.", "In HSE06 13% of the net spin lies on the half of the cell's atoms that are furthest from the defect and from its main spins, so its couplings probably depend on the cell's size."], "structure_in_HSE06": {"in_words": "One F lies between the sites, with 2 Si at 1.73 to 1.84 Å. One As lies on a 4-fold site of Si, with 4 Si at 2.39 to 2.42 Å and 1 F at 2.91 Å. Those two atoms are 2.91 Å apart. Of the host's other atoms, these have drawn apart: Si–Si from 2.36 to 3.55 Å.", "atoms_as_element_x_y_z_spin": ["F 1.01 -1.00 0.29 0.02", "As -1.01 1.00 -0.29 0.05", "Si 2.08 -2.08 -0.54 0.01", "Si 0.07 -0.06 1.57 0.25", "Si -2.36 2.35 1.15 0.02", "Si 0.49 2.30 -1.68 0.04", "Si -2.31 -0.50 -1.68 0.04", "Si 3.29 -0.48 -1.72 0.00", "Si 0.47 -3.29 -1.72 0.00", "Si 1.87 0.99 2.57 0.04", "Si -0.99 -1.87 2.56 0.04", "Si 3.24 -3.25 1.11 0.00"]}, "spin_on_all_atoms_by_element": {"HSE06": {"As": 0.05, "F": 0.02, "Si": 0.93}, "DD-PBE0": {"As": 0.04, "F": 0.02, "Si": 0.93}, "r²SCAN": {"As": 0.04, "F": 0.02, "Si": 0.93}, "PBEsol": {"As": 0.04, "F": 0.02, "Si": 0.94}, "PBEsol on the mesh": {"As": 0.04, "F": 0.02, "Si": 0.94}}, "isotopes": {"⁷⁵As": {"I": "3/2", "γ/2π_MHz/T": 7.315, "Q_barn": 0.314, "natural_abundance_percent": 100.0, "tests_on_radicals": {"with s-like spin": {"all_electron_a_in_HSE06_MHz": 1127, "VASP's_error_percent": {"HSE06": 2, "r²SCAN": -3, "PBEsol": 3}}, "with pure p spin": {"all_electron_a_in_HSE06_MHz": -25.0, "VASP's_error_percent": {"HSE06": 43, "r²SCAN": 218, "PBEsol": -30}}, "VASP's_error_in_b_in_HSE06_percent": 1}}, "¹⁹F": {"I": "1/2", "γ/2π_MHz/T": 40.078, "natural_abundance_percent": 100.0, "tests_on_radicals": {"with s-like spin": {"all_electron_a_in_HSE06_MHz": 999, "VASP's_error_percent": {"HSE06": -1, "r²SCAN": 7, "PBEsol": 0}}, "with pure p spin": {"all_electron_a_in_HSE06_MHz": 153, "VASP's_error_percent": {"HSE06": 32, "r²SCAN": 205, "PBEsol": 59}}, "VASP's_error_in_b_in_HSE06_percent": 1}}, "²⁹Si": {"I": "1/2", "γ/2π_MHz/T": -8.465, "natural_abundance_percent": 4.6832, "tests_on_radicals": {"with s-like spin": {"all_electron_a_in_HSE06_MHz": -416, "VASP's_error_percent": {"HSE06": 1, "r²SCAN": -5, "PBEsol": 2}}, "with pure p spin": {"all_electron_a_in_HSE06_MHz": -145, "VASP's_error_percent": {"HSE06": 3, "r²SCAN": -15, "PBEsol": 8}}, "VASP's_error_in_b_in_HSE06_percent": -1}}}, "about_the_shells": "No symmetry was imposed on the runs. The approximate point group has those of the crystal's operations that keep the nearby atoms within 0.07 Å (0.2 Å in a flexible network, if its bonds match), and the main spins and their couplings within 15%, in HSE06 or on a mesh if one was run. Spins and tensors are averaged over it, since the supercell and its k-point often have less symmetry than the defect. Where they split like nuclei by more than that, the group found is too low. A shell is the nuclei of one element that lie about as far from the defect's middle and whose principal values match within about 5% of the largest, by symmetry or by chance. Its values are their mean, and its place, neighbours and axis are those of one of them. Only the defect's own atoms, those with the most spin and the most strongly coupled are given, and none that lies nearly as close to the defect's image in the next cell. The values are for one frozen structure, whose spin can be gathered on fewer atoms than ESR finds. A real centre that hops or tunnels between like distortions shows their average, and one on another of the host's sites may differ.", "approximate_point_group": "Cs", "shells": [{"nucleus": "⁷⁵As", "count": 1, "role": "the defect's own", "place_Å": "-1.01 1.00 -0.29", "from_the_nearest_atom_with_the_most_spin_Å": 2.4, "neighbours": "4 Si at 2.39 to 2.42 Å", "spin_on_each_atom": {"HSE06": 0.049, "DD-PBE0": 0.045, "r²SCAN": 0.044, "PBEsol": 0.04, "PBEsol on the mesh": 0.04}, "spin_in_its_sphere_in_HSE06": {"s": 0.02, "p": 0.005, "d": 0.004}, "isotropic_a_MHz": {"HSE06": 483, "DD-PBE0": 456, "r²SCAN": 456, "PBEsol": 394, "PBEsol on the mesh": 339}, "axial_b_MHz": {"HSE06": 8.15, "DD-PBE0": 6.74, "r²SCAN": 8.33, "PBEsol": 5.02, "PBEsol on the mesh": 4.92}, "principal_values_in_HSE06_MHz": [500, 476, 475], "axis_of_b_in_HSE06": "0.65 -0.65 0.38", "quadrupole_coupling_eQVzz/h_MHz": {"HSE06": -32.9, "DD-PBE0": -31.6, "r²SCAN": -33.6, "PBEsol": -29.4, "PBEsol on the mesh": -30.9}, "η_in_HSE06": 0.57}, {"nucleus": "¹⁹F", "count": 1, "role": "the defect's own", "caution": "Some of these results are doubtful; see the notes after them.", "place_Å": "1.01 -1.00 0.29", "from_the_nearest_atom_with_the_most_spin_Å": 1.84, "neighbours": "2 Si at 1.73 to 1.84 Å", "spin_on_each_atom": {"HSE06": 0.024, "DD-PBE0": 0.021, "r²SCAN": 0.022, "PBEsol": 0.017, "PBEsol on the mesh": 0.023}, "spin_in_its_sphere_in_HSE06": {"s": 0.002, "p": 0.001}, "isotropic_a_MHz": {"HSE06": 245, "DD-PBE0": 204, "r²SCAN": 216, "PBEsol": 146, "PBEsol on the mesh": 253}, "core's_part_of_a_in_HSE06_MHz": 2.26, "axial_b_MHz": {"HSE06": 6.64, "DD-PBE0": 6.33, "r²SCAN": 6.97, "PBEsol": 5.75, "PBEsol on the mesh": 5.13}, "principal_values_in_HSE06_MHz": [258, 239, 238], "axis_of_b_in_HSE06": "-0.20 0.20 0.96", "notes_on_the_results": {"caution": ["Between the one k-point and the mesh, PBEsol differs by over a third in this shell's largest hyperfine coupling, so every method is rough there."]}}, {"nucleus": "²⁹Si", "count": 1, "role": "the one with the most spin in HSE06", "place_Å": "0.07 -0.06 1.57", "neighbours": "1 F at 1.84 Å, 2 Si at 2.32 Å and 1 As at 2.40 Å", "spin_on_each_atom": {"HSE06": 0.248, "DD-PBE0": 0.219, "r²SCAN": 0.238, "PBEsol": 0.174, "PBEsol on the mesh": 0.196}, "spin_in_its_sphere_in_HSE06": {"s": 0.019, "p": 0.068, "d": 0.006}, "isotropic_a_MHz": {"HSE06": -163, "DD-PBE0": -142, "r²SCAN": -177, "PBEsol": -125, "PBEsol on the mesh": -125}, "axial_b_MHz": {"HSE06": -25.1, "DD-PBE0": -21.8, "r²SCAN": -25.0, "PBEsol": -16.6, "PBEsol on the mesh": -19.2}, "principal_values_in_HSE06_MHz": [-213, -138, -138], "axis_of_b_in_HSE06": "0.68 -0.68 -0.27"}, {"nucleus": "²⁹Si", "count": 2, "place_Å": "1.87 0.99 2.57", "from_the_nearest_atom_with_the_most_spin_Å": 2.32, "neighbours": "4 Si at 2.32 to 2.35 Å", "spin_on_each_atom": {"HSE06": 0.04, "DD-PBE0": 0.037, "r²SCAN": 0.038, "PBEsol": 0.033, "PBEsol on the mesh": 0.036}, "spin_in_its_sphere_in_HSE06": {"s": 0.004, "p": 0.006, "d": 0.003}, "isotropic_a_MHz": {"HSE06": -36.4, "DD-PBE0": -32.4, "r²SCAN": -35.0, "PBEsol": -26.1, "PBEsol on the mesh": -24.7}, "axial_b_MHz": {"HSE06": -2.47, "DD-PBE0": -2.28, "r²SCAN": -2.34, "PBEsol": -1.98, "PBEsol on the mesh": -2.09}, "principal_values_in_HSE06_MHz": [-41.3, -34.4, -33.4], "axis_of_b_in_HSE06": "0.72 0.58 0.38"}, {"nucleus": "²⁹Si", "count": 2, "place_Å": "-3.66 -1.83 5.22", "from_the_nearest_atom_with_the_most_spin_Å": 5.51, "neighbours": "4 Si at 2.34 to 2.36 Å", "spin_on_each_atom": {"HSE06": 0.012, "DD-PBE0": 0.012, "r²SCAN": 0.013, "PBEsol": 0.011, "PBEsol on the mesh": 0.012}, "spin_in_its_sphere_in_HSE06": {"s": 0.003, "p": 0.004}, "isotropic_a_MHz": {"HSE06": -25.5, "DD-PBE0": -24.7, "r²SCAN": -25.2, "PBEsol": -24.2}, "axial_b_MHz": {"HSE06": -1.17, "DD-PBE0": -1.06, "r²SCAN": -1.21, "PBEsol": -0.89, "PBEsol on the mesh": -1.1}, "principal_values_in_HSE06_MHz": [-27.9, -24.5, -24.2], "axis_of_b_in_HSE06": "0.70 0.45 -0.56"}, {"nucleus": "²⁹Si", "count": 1, "place_Å": "1.82 -1.83 5.19", "from_the_nearest_atom_with_the_most_spin_Å": 4.4, "neighbours": "4 Si at 2.35 to 2.36 Å", "spin_on_each_atom": {"HSE06": 0.002, "DD-PBE0": 0.003, "r²SCAN": 0.003, "PBEsol": 0.004, "PBEsol on the mesh": 0.004}, "spin_in_its_sphere_in_HSE06": {"s": 0.002}, "isotropic_a_MHz": {"PBEsol": -28.6, "PBEsol on the mesh": -21.8}, "axial_b_MHz": {"HSE06": -0.21, "DD-PBE0": -0.17, "r²SCAN": -0.22, "PBEsol": -0.1, "PBEsol on the mesh": -0.1}, "principal_values_in_HSE06_MHz": [-22.8, -22.4, -22.0]}, {"nucleus": "²⁹Si", "count": 1, "place_Å": "-2.36 2.35 1.15", "from_the_nearest_atom_with_the_most_spin_Å": 3.44, "neighbours": "3 Si at 2.34 to 2.35 Å and 1 As at 2.39 Å", "spin_on_each_atom": {"HSE06": 0.022, "DD-PBE0": 0.022, "r²SCAN": 0.019, "PBEsol": 0.02, "PBEsol on the mesh": 0.021}, "spin_in_its_sphere_in_HSE06": {"s": 0.002, "p": -0.001, "d": 0.002}, "isotropic_a_MHz": {"DD-PBE0": -20.5, "r²SCAN": -22.2, "PBEsol": -19.0, "PBEsol on the mesh": -18.5}, "axial_b_MHz": {"HSE06": 0.26, "DD-PBE0": 0.22, "r²SCAN": 0.32, "PBEsol": 0.17, "PBEsol on the mesh": 0.11}, "principal_values_in_HSE06_MHz": [-22.8, -22.4, -21.8], "axis_of_b_in_HSE06": "0.41 -0.41 0.82"}, {"nucleus": "²⁹Si", "count": 1, "place_Å": "-3.67 3.66 -0.29", "from_the_nearest_atom_with_the_most_spin_Å": 5.59, "neighbours": "4 Si at 2.34 to 2.35 Å", "spin_on_each_atom": {"HSE06": 0.013, "DD-PBE0": 0.012, "r²SCAN": 0.013, "PBEsol": 0.012, "PBEsol on the mesh": 0.012}, "spin_in_its_sphere_in_HSE06": {"s": 0.002, "p": 0.003}, "isotropic_a_MHz": {"HSE06": -19.6, "DD-PBE0": -19.2, "r²SCAN": -19.4, "PBEsol": -19.1, "PBEsol on the mesh": -22.5}, "axial_b_MHz": {"HSE06": -1.15, "DD-PBE0": -1.07, "r²SCAN": -1.2, "PBEsol": -0.93, "PBEsol on the mesh": -0.92}, "principal_values_in_HSE06_MHz": [-22.0, -18.6, -18.4], "axis_of_b_in_HSE06": "0.66 -0.66 0.37"}], "agreement_between_methods": {"about": "Each is against HSE06. The overlap is 1 − Σ|s − s′|/Σ(|s| + |s′|) over all atoms, and is 1 where their spins are the same. The counts and the mean are over the shells above that have a principal value of 5 MHz or more in HSE06, and the mean is of the changes' sizes, in the principal value whose axis lies nearest to that of HSE06's largest.", "DD-PBE0": {"overlap_of_the_atoms'_spins": 0.95, "shells_with_the_same_sign_of_a": "8 of 8", "same_strongest_shell": true, "mean_change_in_the_largest_principal_value_percent": 9}, "r²SCAN": {"overlap_of_the_atoms'_spins": 0.97, "shells_with_the_same_sign_of_a": "8 of 8", "same_strongest_shell": true, "mean_change_in_the_largest_principal_value_percent": 4}, "PBEsol": {"overlap_of_the_atoms'_spins": 0.87, "shells_with_the_same_sign_of_a": "8 of 8", "same_strongest_shell": true, "mean_change_in_the_largest_principal_value_percent": 20}}, "host_crystal": {"space_group": "Fd-3m", "primitive_cell_Å": ["0.0000 2.7221 -2.7221", "-2.7221 -2.7221 0.0000", "0.0000 2.7221 2.7221"], "supercell_matrix": [[-3, -6, -3], [-3, 0, 3], [-3, 0, -3]], "nearest_image_Å": 16.3}, "run_times": ["a rough start in PBEsol or PBEsol+U, an HSE06 relaxation, and the couplings in HSE06 and then in the three other methods, and in PBEsol on a mesh, in VASP (217 atoms): 7,161 s on 32 vCPUs (AMD EPYC)."]}